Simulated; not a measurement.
{"formula": "Ca3Rh2Ga9", "space_group": "Immm", "property": "orbital make-up of the electronic states", "method": {"name": "r²SCAN, with Löwdin's projections of the states", "program": "our DFT code", "known_error": "In our tests on 61 crystals, our DFT code and VASP agreed within 0.05 eV on a centre and 1 point on a share nine times in ten, but another choice of orbitals often changes a share by 10 to 60% of itself, and typically moves a centre by 0.1 eV, or by 0.3 for an early metal's d and 0.7 for a metal's p."}, "notes": ["Our DFT code projects the states on free atoms' orbitals, made orthogonal by Löwdin's method, and our own script averages over energy, so counts and shares are approximate.", "A shell's centre is the mean energy of the middle 80% of its filled states, over all its element's atoms, and its marks are the means around their 10% and 90% points. Its count includes its share of the bonds, so a formally empty shell has one too.", "Energies are from the Fermi level, and states are counted down to −12 eV, or −17 for Ga 4s and Ga 4p. A shell may have gaps between its marks, so its centre is a mean and needn't be a level. Weight in a distant band can pull a mark far out, and the centre too.", "Densities of states are of both spins, and are converged to about 5%, except beside narrow peaks and in dips. Those at the Fermi level are averaged over about 0.1 eV, so beside a steep edge they take in its tail.", "The rest of the states lies in shells that aren't named, such as most elements' outer s, or in no orbital, as between the atoms. Most metals' empty p shells aren't projected on, so their neighbours' counts and shares take in part of that weight.", "The empty d shell of Ca is projected on for the shares, and not for the counts.", "The d shell of Ca is wide enough to take in part of the neighbours' states, so its weight at the Fermi level can be too high."], "structure": {"cell": {"a": 4.217, "b": 9.612, "c": 12.519}, "sites": [["Ca", "2a", 0, 0, 0], ["Ca", "4i", 0, 0, 0.3036], ["Rh", "4h", 0, 0.1919, 0.5], ["Ga", "2d", 0.5, 0, 0.5], ["Ga", "8l", 0, 0.2827, 0.1287], ["Ga", "8l", 0, 0.3615, 0.3395]], "relaxed_in": "r²SCAN", "starting_structure": "a calculated one from the Alexandria database"}, "values": {"filled_shells": {"Rh 4d": {"electrons_per_atom": 8.5, "centre_eV": -2.35, "lower_mark_eV": -4.3, "upper_mark_eV": -0.9}, "Ga 4s": {"electrons_per_atom": 1.1, "centre_eV": -6.73, "lower_mark_eV": -9.6, "upper_mark_eV": -2.3}, "Ga 4p": {"electrons_per_atom": 2.4, "centre_eV": -3.18, "lower_mark_eV": -7.7, "upper_mark_eV": -0.6}}, "states_at_the_fermi_level_per_eV_per_atom": 0.44, "mean_states_per_eV_per_atom_in_ranges_from_the_fermi_level": {"−1.5 to 0 eV": 0.52, "−0.3 to 0 eV": 0.45, "0 to 0.3 eV": 0.34, "0 to 1.5 eV": 0.26}, "shares_at_the_fermi_level_percent": {"Ga 4p": 52, "Rh 4d": 24, "Ca 3d": 17, "Ga 4s": 4, "the rest": 3}, "states_at_the_fermi_level_per_eV_per_atom_of_its_element": {"Ca 3d": 0.34, "Rh 4d": 0.75, "Ga 4s": 0.029, "Ga 4p": 0.36}}, "ground_state": {"method": "r²SCAN", "program": "our DFT code", "energy_above_hull_meV_per_atom": 43, "magnetic_order": "none"}, "notes_on_the_results": {"notes": ["Within 1.5 eV of the Fermi level the density of states, per eV and atom and averaged over about 0.1 eV, is highest (0.66) at −0.90 eV. Within 1.5 eV of the Fermi level it is lowest (0.18) at +1.10 eV."]}, "run_times": {"this_property": ["Our DFT code, r²SCAN single point with density of states, 2 runs (14 atoms, 9×9×9 k-mesh, 17×17×17 k-mesh for the density of states): 1.8 to 1.9 min each on 16 vCPUs (AMD EPYC).", "Of these, the runs added for the analysis of the shells (methods run: r²SCAN) used 30 vCPU-minutes.", "Of these, the runs added for the analysis of the Fermi level (methods run: r²SCAN) used 29 vCPU-minutes.", "A calculation may also rest on runs that weren't added for it."]}}